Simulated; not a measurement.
{"formula": "Fe15Rh", "space_group": "Pm-3m", "property": "optical response and colour of a metal", "method": {"name": "r²SCAN", "program": "dft", "known_error": "In our tests on 21 metals, its reflectance near 633 nm missed the measured one by 4 percentage points in the median, but by 19 to 28 in copper, TiN and AuAl₂, and in an earlier test by 38 in VN."}, "notes": ["The spectrum is that of independent particles, without local fields or spin–orbit coupling. The free electrons' damping isn't calculated, but taken as 0.1 eV. The transitions between bands are smeared by 0.1 eV, and their lifetimes, which would smooth peaks and dips, are left out.", "A reflectance is a flat surface's at normal incidence, and the colour is that of its mirror reflection in daylight. They and ε are means over polarisations. The film is free-standing and has that mean ε, and the sunlight is AM1.5G. The sphere is far smaller than the wavelength, and a value for a range is a mean over photon energy. The dip is the lowest clear local minimum from 390 to 750 nm, and its place is only rough.", "These are the figures of the magnetic order that is given, and can change much with that order. The plasma energy and colour can be far off if the moments are false.", "The lowest plasmon is taken as the first energy at which ε₁ rises through zero with an ε₂ under 2, or under 5 if that zero is sharp. The strongest peak of energy loss can lie far higher. Over 8 eV ε₁ often grazes zero, so the plasmon can be many eV wide, and another zero could have counted. Its energy hasn't been tested against measurement.", "The remaining notes are on the crystal's structure and ground state.", "r²SCAN puts the magnetic metals Cr, Fe and Co too low in energy beside many of their compounds, so one that has been made can seem unstable, most of all where that element is among its competing phases.", "r²SCAN can give a metal moments that are too large, or that the real one lacks, and can choose the wrong order."], "caution": "The crystal's structure or ground state is in some doubt; see the notes after the results.", "structure": {"cell": {"a": 5.758}, "sites": [["Fe", "1a", 0, 0, 0], ["Fe", "3c", 0, 0.5, 0.5], ["Fe", "3d", 0.5, 0, 0], ["Fe", "8g", 0.2473, 0.2473, 0.2473], ["Rh", "1b", 0.5, 0.5, 0.5]], "relaxed_in": "r²SCAN", "starting_structure": "a guess, made by putting other elements into another crystal's structure, and relaxing or resizing it with learned potentials"}, "values": {"unscreened_plasma_energy_of_free_electrons_eV": 5.6, "lowest_plasmon_eV": 9.02, "interband_onset_eV": null, "reflectance_percent": {"450 nm": 50, "550 nm": 53, "633 nm": 54, "650 nm": 54}, "permittivity_at_633_nm": {"ε1": -0.76, "ε2": 20}, "dip_in_reflectance": {"wavelength_nm": 400, "reflectance_percent": 48}, "interband_ε2": {"0.5 eV": 36, "0.75 eV": 23, "1 eV": 19, "1.25 eV": 20, "1.5 eV": 21, "2 eV": 19, "3 eV": 15, "5 eV": 6.5}, "plasmonic_quality_−ε1/ε2_at_633_nm": 0.04, "colour_CIELAB": {"L*": 78, "a*": 0, "b*": 4, "C*": 4}, "sunlight_absorbed_by_an_opaque_piece_percent": 39, "daylight_through_a_10_nm_film_percent": 24, "absorption_of_a_small_sphere_in_water_um2_per_um3": {"400 to 700 nm": 15, "700 to 1350 nm": 6.1}, "mean_interband_ε2_from_800_to_2500_nm": 22}, "ground_state": {"method": "r²SCAN", "program": "dft", "energy_above_hull_meV_per_atom": 3, "magnetic_order": "ferromagnetic"}, "notes_on_the_results": {"notes": ["The mean ε₁ first rises through zero at 2.75 eV, but with an ε₂ of 16 that is too damped to count as a plasmon. The lowest zero that is sharp, or has little loss, is the plasmon at 9.02 eV.", "Up to 8 eV, the mean ε₂ of the transitions between bands has a local peak of 20 at 3.6 eV. It is already over 1 at 0.3 eV, the lowest energy that is looked at, so no onset is given. A clear window, in which it stays under 1 just above the plasmon, is looked for only where the plasmon lies under 5 eV.", "The absorption of a small sphere of it in water has no strong, clear peak between 0.5 and 5 eV, but rises to 81 μm² per μm³ by 5 eV. The sphere's plasmon needs ε₁ near −3.5 and a small ε₂.", "The remaining notes are on the crystal's structure and ground state.", "The ground state leaves out spin–orbit coupling, which is strong on Rh, and can change or remove the moments, and with them the order and any gap."]}, "run_times": {"this_property": ["r²SCAN single point with independent-particle optics (16 atoms, 1,024 k-points, 294 bands, k·p interpolation between the k-points, spin-polarised): 4.2 min on 16 vCPUs (Intel Xeon)."]}}